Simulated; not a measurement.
{"reaction": "[Ru(C₂O₄)₂(H₂O)₂]⁻ + C₂O₄²⁻ ⇌ [Ru(C₂O₄)₃]³⁻ + 2 H₂O", "what": "Binding of C₂O₄²⁻, to give Ru(III) with 3 × oxalate, at a net charge of −3", "ligand": {"name": "oxalate", "as_a_neutral_molecule": "C₂H₂O₄", "SMILES_without_its_movable_protons,_and_with_its_donors_numbered": "[O-:1]C(=[O:2])C([O-:3])=[O:4]"}, "about": "An equilibrium in water at 25 °C and infinite dilution, of the sort that decides what wet etches, cleans and polishes dissolve and keep in solution. A complex here has one central atom, and is given in its lowest form found, with whatever number of bound waters that has. Ions and ligands are crossed to fill series, so many of these species would really precipitate, polymerise or react further, or form too slowly to be seen, and none of that is considered.", "series": ["Binding of C₂O₄²⁻, to give M(III) with 3 × oxalate, at a net charge of −3", "Binding of L, with a charge of −2, to give Ru(III) with 3 × L, at a net charge of −3", "Binding of C₂O₄²⁻, to give Ru(III) with n × oxalate, at a net charge of +3 − 2n"], "method": {"solvent": "There are two models of the water, both inside a continuum. The fuller one gives each solute 12 explicit outer waters, beyond any that are bound to its centre. The other has no outer waters. The continuum has no hydrogen bonds, and hydrates small or highly charged ions too weakly, so without outer waters a reaction that neutralises charge is often too favourable by many powers of ten.", "structures": "The learned potential OrbMol-v2, with a cheap continuum and corrections from DFT, searched the number of bound waters, the donors, the protons' places, the shape and the conformation. The lowest forms were then relaxed in B3LYP-D4 by PySCF, in C-PCM water with SMD's radii, with def2-SVP on H to F, def2-TZVP on heavier atoms (less the main groups' f functions), and diffuse functions on N, chalcogens and halogens. They were ranked by their free energy in ωB97M-V, the main method, less 8 kJ/mol for each bound water, which is our estimate of its gain from outer waters. The lowest was given outer waters, as were any close second and any likely form with one or two more bound waters, which may last only among outer ones. The lowest of those was then taken, by that method and the potential's vibrations, or by DFT's own where those were in doubt. It's used in every method. The model with no outer waters uses the form from which that cluster was begun, which needn't be its own lowest. Except under its clusters, a species is described below as it is with no outer waters.", "outer_waters": "The learned potential searched about 250 arrangements of the outer waters on that form, and B3LYP-D4 relaxed the whole of the likeliest cluster in which the solute keeps its protons and ligands. Its vibrations are from one-sided differences of DFT's forces, less the potential's estimate of their anharmonic error. A solute X has the chemical potential of X(H₂O)₁₂, less that of (H₂O)₁₂ at a twelfth of the liquid's concentration. One minimum so stands for the liquid's many arrangements. Bound waters may come off as it relaxes, which leaves more than 12 outer ones, and those further ones are subtracted at water's own chemical potential. The solute's conformation isn't searched again among the waters, so it may keep an inner hydrogen bond that they would really open. A free ligand, or an ion with only water's ligands, usually has the mean of two or three independent searches. Any CCSD(T) value with outer waters is ωB97M-V's, plus what CCSD(T) changes in the reaction without them, in which each proton is for this counted as H₃O⁺ less H₂O. There is none if a species has another form among the waters.", "free_energies": "All methods share the terms for nuclear motion: a rigid rotor with B3LYP-D4's unscaled harmonic vibrations, from differences of its forces, with Grimme's free-rotor entropy for modes under about 100 cm⁻¹. Small imaginary wavenumbers, which waters' nearly free turns often give, count as real. The terms include the spin's multiplicity and the symmetry number, which for a complex and its clusters is that of its donors on the nearest ideal polyhedron, halved if it's chiral and its ligand isn't. A linear complex has the whole molecule's, if that is larger. Other forms, conformers and orbital degeneracy aren't counted. Solutes are at 1 mol/L, and water is the pure liquid.", "stand_ins": "So it searched again, with a closed-shell element standing in for the centre, for the forms and outer waters of [Ru(C₂O₄)₂(H₂O)₂]⁻, and for the forms and outer waters of [Ru(C₂O₄)₃]³⁻. DFT relaxed both results with the real element, and the second was taken if it was clearly lower or a new form.", "energies": "Final energies are single points by PySCF, in the def2-TZVPD basis with density fitting, in SMD's continuum of water at 25 °C, with SMD18's radii for Br and I and at least 2 Å for each metal. Elements past Kr have def2's scalar-relativistic core potentials, and there is no other relativity, no spin–orbit coupling and no counterpoise correction. The second continuum is C-PCM, with 1.2 times the van der Waals radii (1.32 Å for H, and at least 2.4 Å for metals) and no surface tensions. The values in a vacuum are on the same structures. There most ions with two or more negative charges don't bind their last electrons, which only the basis holds in. Open shells are unrestricted. Several fillings of the centre's open shell were tried where its levels lie close.", "water": "With outer waters, a water molecule's chemical potential is the step from (H₂O)₁₂ to (H₂O)₁₃, by the means of about 16 searches of each. Without them, it's that of one molecule in the continuum, at 55.34 mol/L.", "properties": "Charges, spins and Wiberg's bond orders are of ωB97M-V's orbitals in SMD, in intrinsic atomic orbitals that are built on the free atoms' Hartree–Fock orbitals. The frontier levels are that calculation's too, where the lowest empty one is often a diffuse state, and the dipole is about the centre of mass.", "tests": "Of 464 species that were searched again with twice the starts, 13 came out over 14 kJ/mol lower with outer waters, which is 2.5 powers of ten in a constant, and 13 as much higher. The largest fall was 25 kJ/mol. Of 925 searches of outer waters on ions that had several, 1 ended over 25 kJ/mol above their middle one, or the lower of two. Such a stray is left out, but wouldn't be noticed in a complex with a ligand, which nearly always has only one. In 189 reactions with no outer waters, ωB97M-V/def2-QZVPPD was 2.9 kJ/mol from the main method on average (4.2% of their free energies' mean size). In 189 reactions with no outer waters, ωB97M-V by Psi4 was 0.9 kJ/mol from the main method on average (1.3% of their free energies' mean size).", "runs": "The runs below include those on rival forms, whose warnings needn't apply to the forms that are used."}, "results": [{"model": "with 12 outer waters", "equation": "[Ru(C₂O₄)₂(H₂O)₂]⁻ + C₂O₄²⁻ ⇌ [Ru(C₂O₄)₃]³⁻ + 2 H₂O", "known_error": "Against 553 binding constants that were measured, or follow from measured constants, ωB97M-V's values with 12 outer waters were 2.5 powers of ten off on average (50% of their mean size), with a mean error of +1.8. The other methods' average misses were: PBE0-D3(BJ) 3.3, r²SCAN-D4 2.9, CCSD(T) 2.5 (on 131). Between like-charged cases that differ only in the ion or the ligand, the 2741 changes were off by 67% of their measured mean size, and 92% of the 1754 of a power of ten or more had the right sign. Within one oxidation state, the 2708 changes were off by 67% of their measured mean size, and 92% of the 1736 of a power of ten or more had the right sign. The check of ωB97M-V, whose marks were 2 powers of ten, 50% and 85%, was missed. For the 172 with a ligand that we class, like this one, as binding by two donors, the mean error was +2.3, with a standard deviation of 1.8. For the 3 with this case's charges, the mean error was +1.6. For the 9 with this ligand, the mean error was +1.9, with a standard deviation of 1.5. Too few have this ion to give an error for those.", "scatter": "Independent searches of one solute's outer waters scatter by about 6 kJ/mol, which here is a standard deviation of about 1.5 in the value.", "log₁₀ K of binding": {"ωB97M-V": 1.2, "PBE0-D3(BJ)": 1.7, "r²SCAN-D4": 0.7}, "agreement": "The 3 methods agree in sign, and span 1.0, or 83% of ωB97M-V's value. They share the structures and the model of the water, whose errors aren't in that spread."}, {"model": "with no outer waters", "equation": "[Ru(C₂O₄)₂(H₂O)₂]⁻ + C₂O₄²⁻ ⇌ [Ru(C₂O₄)₃]³⁻ + 2 H₂O", "known_error": "Against 553 binding constants that were measured, or follow from measured constants, ωB97M-V's values with no outer waters were 9.3 powers of ten off on average (185% of their mean size), with a mean error of +9.3. The other methods' average misses were: PBE0-D3(BJ) 10.0, r²SCAN-D4 10.1, LC-ωPBE-D3(BJ) 10.4, CCSD(T) 9.1 (on 188). Between like-charged cases that differ only in the ion or the ligand, the 2741 changes were off by 121% of their measured mean size, and 93% of the 1754 of a power of ten or more had the right sign. Within one oxidation state, the 2708 changes were off by 120% of their measured mean size, and 93% of the 1736 of a power of ten or more had the right sign. The check of ωB97M-V, whose marks were 2 powers of ten, 50% and 85%, was missed. For the 172 with a ligand that we class, like this one, as binding by two donors, the mean error was +9.8, with a standard deviation of 4.6. For the 3 with this case's charges, the mean error was +9.1. For the 9 with this ligand, the mean error was +8.8, with a standard deviation of 1.9. Too few have this ion to give an error for those.", "log₁₀ K of binding": {"ωB97M-V": 13.7, "PBE0-D3(BJ)": 13.8, "r²SCAN-D4": 14.9, "LC-ωPBE-D3(BJ)": 13.8}, "agreement": "The 4 methods agree in sign, and span 1.2, or 9% of ωB97M-V's value. They share the structures and the model of the water, whose errors aren't in that spread.", "in_another_continuum": {"ωB97M-V in C-PCM": 19.7}}], "free_energy's_parts_kJ_per_mol": {"ωB97M-V energy in a vacuum": 37.8, "ωB97M-V SMD solvation": -108.7, "B3LYP-D4 nuclear motion, with spin and symmetry": -7.4, "total with no outer waters": -78.3, "ωB97M-V change to the model with outer waters": 71.2, "total with 12 outer waters": -7.1}, "species": [{"species": "[Ru(C₂O₄)₂(H₂O)₂]⁻", "spin": "doublet", "spins_tried": ["doublet", "quartet"], "ωB97M-V_⟨S²⟩": 0.753, "coordination_number": 6, "shape": "octahedral", "opposite_each_other": ["H₂O and carboxyl O of C₂O₄", "H₂O and carboxyl O of C₂O₄", "carboxyl O of C₂O₄ and carboxyl O of C₂O₄"], "bonds_to_the_centre": [{"donor": "carboxyl O of C₂O₄", "B3LYP-D4_lengths_Å": [2.011, 2.011, 2.049, 2.049], "ωB97M-V_bond_orders": [0.47, 0.47, 0.4, 0.4]}, {"donor": "H₂O", "B3LYP-D4_lengths_Å": [2.095, 2.096], "ωB97M-V_bond_orders": [0.31, 0.31]}], "ωB97M-V_charges_e": {"Ru": 1.36, "C₂O₄, on average": -1.38, "H₂O, on average": 0.2}, "ωB97M-V_spin_on_the_centre": 0.94, "most_positive_proton": {"on": "O", "ωB97M-V_charge_e": 0.447, "B3LYP-D4_bond_length_Å": 0.973}, "ωB97M-V_levels_eV": {"highest filled": -9.119, "lowest empty": -0.788}, "ωB97M-V_dipole_D": 22.13, "ωB97M-V_SMD_solvation_energy_kJ_per_mol": -405.9, "B3LYP-D4_zero_point_energy_kJ_per_mol": 273.7, "symmetry_number": 1.0, "searched": {"relaxations by the learned potential": 4312, "constitutions ranked by DFT": 353, "forms that DFT began to relax": 67}, "its_clusters_with_outer_waters": [{"hydrogen_bonds_given_to_the_outer_waters": 4, "hydrogen_bonds_taken_from_them": 8, "ωB97M-V_charge_on_them_e": 0.0, "B3LYP-D4_bonds_to_the_centre_Å": {"carboxyl O of C₂O₄": [2.021, 2.029, 2.054, 2.071], "H₂O": [2.049, 2.049]}, "ωB97M-V_chemical_potential_less_that_with_no_outer_waters_kJ_per_mol": -31.9}]}, {"species": "C₂O₄²⁻", "spin": "singlet", "ωB97M-V_most_negative_donor's_charge_e": -0.78, "ωB97M-V_levels_eV": {"highest filled": -8.676, "lowest empty": 1.176}, "ωB97M-V_dipole_D": 0.0, "ωB97M-V_SMD_solvation_energy_kJ_per_mol": -932.7, "B3LYP-D4_zero_point_energy_kJ_per_mol": 61.3, "symmetry_number": 4, "searched": {"relaxations by the learned potential": 176, "constitutions ranked by DFT": 1, "forms that DFT began to relax": 2}, "its_clusters_with_outer_waters": [{"hydrogen_bonds_given_to_the_outer_waters": 0, "hydrogen_bonds_taken_from_them": 8, "ωB97M-V_charge_on_them_e": -0.58, "ωB97M-V_chemical_potential_less_that_with_no_outer_waters_kJ_per_mol": -24.8}, {"hydrogen_bonds_given_to_the_outer_waters": 0, "hydrogen_bonds_taken_from_them": 8, "ωB97M-V_charge_on_them_e": -0.53, "ωB97M-V_chemical_potential_less_that_with_no_outer_waters_kJ_per_mol": -19.6}, {"hydrogen_bonds_given_to_the_outer_waters": 0, "hydrogen_bonds_taken_from_them": 8, "ωB97M-V_charge_on_them_e": -0.59, "ωB97M-V_chemical_potential_less_that_with_no_outer_waters_kJ_per_mol": -25.5}]}, {"species": "[Ru(C₂O₄)₃]³⁻", "spin": "doublet", "spins_tried": ["doublet", "quartet"], "ωB97M-V_⟨S²⟩": 0.753, "coordination_number": 6, "shape": "octahedral", "bonds_to_the_centre": [{"donor": "carboxyl O of C₂O₄", "B3LYP-D4_lengths_Å": [2.048, 2.048, 2.049, 2.049, 2.05, 2.05], "ωB97M-V_bond_orders": [0.39, 0.39, 0.39, 0.39, 0.39, 0.39]}], "ωB97M-V_charges_e": {"Ru": 1.32, "C₂O₄, on average": -1.44}, "ωB97M-V_spin_on_the_centre": 0.94, "ωB97M-V_levels_eV": {"highest filled": -8.585, "lowest empty": -0.428}, "ωB97M-V_dipole_D": 0.04, "ωB97M-V_SMD_solvation_energy_kJ_per_mol": -1385.7, "B3LYP-D4_zero_point_energy_kJ_per_mol": 209.5, "symmetry_number": 3.0, "searched": {"relaxations by the learned potential": 1440, "constitutions ranked by DFT": 102, "forms that DFT began to relax": 29}, "other_forms": [{"form": "[Ru(C₂O₄)₃(H₂O)]³⁻", "spin": "doublet", "shape": "octahedral", "donors": {"carboxyl O of C₂O₄": 5, "H₂O": 1}, "free_energy_above_it_with_no_outer_waters_kJ_per_mol": {"ωB97M-V": 33.1, "PBE0-D3(BJ)": 33.7, "r²SCAN-D4": 32.6, "LC-ωPBE-D3(BJ)": 35.3}}], "B3LYP-D4_harmonic_wavenumbers_cm⁻¹": "38 38 51 59 60 64 151 152 187 215 223 223 249 305 305 342 342 352 358 364 366 475 476 476 519 519 548 592 597 597 793 793 795 849 849 850 902 903 909 1284 1285 1291 1394 1394 1414 1665 1666 1675 1681 1681 1712", "B3LYP-D4_atoms_Å": "Ru 0.000 0.000 0.000; O 0.710 1.099 1.576; C 1.015 0.422 2.631; O 1.499 0.893 3.658; C 0.709 -1.106 2.531; O 0.278 -1.491 1.378; O 0.889 -1.841 3.501; O -0.329 1.568 -1.276; C -1.451 2.184 -1.116; O -1.811 3.174 -1.751; C -2.380 1.568 -0.023; O -1.861 0.583 0.628; O -3.504 2.028 0.169; O -0.621 -1.192 -1.545; C 0.320 -1.749 -2.228; O 0.149 -2.538 -3.155; C 1.764 -1.335 -1.799; O 1.815 -0.571 -0.762; O 2.740 -1.739 -2.430", "its_clusters_with_outer_waters": [{"hydrogen_bonds_given_to_the_outer_waters": 0, "hydrogen_bonds_taken_from_them": 10, "ωB97M-V_charge_on_them_e": -0.57, "B3LYP-D4_bonds_to_the_centre_Å": {"carboxyl O of C₂O₄": [2.04, 2.044, 2.045, 2.046, 2.048, 2.051]}, "ωB97M-V_chemical_potential_less_that_with_no_outer_waters_kJ_per_mol": -2.1}], "the_first_cluster's_B3LYP-D4_atoms_Å": "Ru 0.000 0.000 0.000; O 0.578 0.613 1.866; C 0.428 -0.254 2.802; O 0.788 -0.103 3.972; C -0.274 -1.569 2.353; O -0.470 -1.662 1.086; O -0.580 -2.430 3.180; O 0.404 1.738 -1.001; C -0.518 2.637 -0.966; O -0.466 3.734 -1.520; C -1.775 2.228 -0.143; O -1.718 1.056 0.375; O -2.725 3.009 -0.022; O -0.528 -0.730 -1.836; C 0.373 -1.422 -2.436; O 0.235 -1.963 -3.535; C 1.721 -1.545 -1.667; O 1.716 -0.990 -0.503; O 2.680 -2.138 -2.156; O 4.740 -5.480 3.775; H 4.005 -4.850 3.574; H 4.432 -5.974 4.549; O 3.027 -3.353 -4.642; H 2.204 -3.300 -5.150; H 2.815 -2.906 -3.793; O 2.080 1.472 -3.292; H 1.546 1.412 -2.477; H 1.955 2.411 -3.545; O -2.228 -1.613 -4.794; H -2.187 -2.184 -5.575; H -1.359 -1.741 -4.348; O 0.369 -4.892 2.305; H 0.095 -5.618 2.885; H -0.156 -4.116 2.602; O -3.136 5.601 -1.000; H -4.001 5.796 -0.610; H -2.927 4.693 -0.691; O 1.409 4.213 -3.537; H 0.879 4.446 -4.314; H 0.752 4.079 -2.816; O 2.743 -3.696 3.156; H 1.939 -4.169 2.837; H 2.448 -3.209 3.964; O -4.679 2.599 1.930; H -5.464 2.218 1.510; H -4.036 2.725 1.194; O 1.956 -2.212 5.348; H 1.298 -2.689 5.876; H 1.452 -1.488 4.911; O -2.936 0.585 2.917; H -2.412 0.623 2.095; H -3.639 1.245 2.738; O 3.561 -1.540 1.568; H 3.221 -2.316 2.067; H 2.920 -1.393 0.845"}], "run_times": ["a search by a learned potential (OrbMol-v2, with a cheap continuum), with single points by B3LYP-D4 in C-PCM water in PySCF, 4 runs (25 atoms): 456 to 763 s each on 16 vCPUs (AMD EPYC).", "relaxation of the likeliest forms by B3LYP-D4 in C-PCM water, in PySCF, 16 runs (19 to 25 atoms): 633 to 4,415 s each on 16 vCPUs (AMD EPYC, Intel Xeon).", "a search by a learned potential (OrbMol-v2, with a cheap continuum), with single points and forces by B3LYP-D4 in C-PCM water in PySCF, 6 runs (25 to 28 atoms): 1,204 to 2,890 s each on 16 vCPUs (AMD EPYC).", "a search by a learned potential (OrbMol-v2, with a cheap continuum and a closed-shell stand-in for the centre), with single points by B3LYP-D4 in C-PCM water in PySCF, 2 runs (25 atoms): 837 to 979 s each on 16 vCPUs (AMD EPYC, Intel Xeon).", "a search by a learned potential (OrbMol-v2, with a cheap continuum and a closed-shell stand-in for the centre), with single points and forces by B3LYP-D4 in C-PCM water in PySCF, 6 runs (25 to 28 atoms): 1,423 to 3,735 s each on 16 vCPUs (AMD EPYC, Intel Xeon).", "a search by a learned potential (OrbMol-v2, with a cheap continuum), with single points by B3LYP-D4 in C-PCM water in PySCF, 2 runs (3 to 6 atoms): 18 to 52 s each on 8 vCPUs (AMD EPYC).", "relaxation of the likeliest forms by B3LYP-D4 in C-PCM water, in PySCF, 2 runs (3 to 6 atoms): 17 to 27 s each on 4 vCPUs (AMD EPYC).", "vibrations by B3LYP-D4 in C-PCM water, in PySCF, 2 runs (3 to 6 atoms): 5 to 36 s each on 4 vCPUs (AMD EPYC).", "def2-TZVPD single points in PySCF, in four functionals in SMD water, and in ωB97M-V also in C-PCM and a vacuum, 5 runs (3 to 16 atoms): 11 to 1,596 s each on 4 vCPUs (AMD EPYC, Intel Xeon).", "def2-TZVPD single points in PySCF, in four functionals in SMD water, and in ωB97M-V also in C-PCM and a vacuum, 22 runs (19 to 22 atoms): 691 to 1,682 s each on 8 vCPUs (AMD EPYC, Intel Xeon).", "vibrations by B3LYP-D4 in C-PCM water, in PySCF, 2 runs (19 atoms): 1,043 to 1,297 s each on 16 vCPUs (AMD EPYC).", "a search of outer waters by a learned potential (OrbMol-v2, with a cheap continuum), 5 runs (42 to 55 atoms): 415 to 1,008 s each on 32 vCPUs (AMD EPYC, Intel Xeon).", "relaxation with outer waters by B3LYP-D4 in C-PCM water, in PySCF, 4 runs (55 atoms): 1,632 to 3,483 s each on 32 vCPUs (AMD EPYC, Intel Xeon).", "a search of outer waters by a learned potential (OrbMol-v2, with a cheap continuum), with a closed-shell stand-in for the centre, 2 runs (55 atoms): 1,288 to 1,303 s each on 32 vCPUs (AMD EPYC).", "vibrations with outer waters by B3LYP-D4 in C-PCM water, in PySCF, 12 runs (42 to 55 atoms): 1,340 to 5,144 s each on 32 vCPUs (AMD EPYC, Intel Xeon).", "def2-TZVPD single points in PySCF, in three functionals in SMD water, 2 runs (55 atoms): 1,394 to 1,449 s each on 32 vCPUs (AMD EPYC).", "relaxation with outer waters by B3LYP-D4 in C-PCM water, in PySCF, 3 runs (42 atoms): 591 to 2,362 s each on 16 vCPUs (AMD EPYC, Intel Xeon).", "def2-TZVPD single points in PySCF, in three functionals in SMD water, 3 runs (42 atoms): 539 to 714 s each on 16 vCPUs (AMD EPYC).", "vibrations by B3LYP-D4 in C-PCM water, in PySCF (22 atoms): 1,117 s on 32 vCPUs (AMD EPYC)."]}